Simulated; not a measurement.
{"formula": "TaO(PO4)", "space_group": "P4/n", "property": "Seebeck coefficient against doping and temperature", "of": {"carriers": "electrons"}, "method": {"name": "Boltzmann equation at a constant relaxation time, on r²SCAN's bands with spin–orbit coupling", "program": "The DFT code and BoltzTraP2 26.3.1", "known_error": "In our only tests with gaps over 1 eV in r²SCAN, on three oxides and TiCoSb, whose gaps reach 2.2 eV, it fell short of all 14 measured coefficients, typically by a third."}, "notes": ["BoltzTraP2 interpolated the bands from 197 k-points that symmetry leaves distinct, and misses further points near the edges by about 2 meV.", "Each mass is that of one parabolic band with as many electrons and the same conductivity or Seebeck coefficient.", "The values without an axis are for grains of all orientations side by side.", "While one sign of carrier conducts, the coefficient depends on how the relaxation time changes with energy, and not on its length. The second set of values has scattering in proportion to the density of states, which in doped crystals missed measurements by more, nearly always falling short, and sometimes had the wrong sign.", "Doping only moves the Fermi level in the static crystal's bands, which is crude at 10²¹ per cm³. Phonon drag and polarons are left out, and whether the crystal can be so doped or so heated isn't calculated.", "The remaining notes are on the crystal's structure and ground state.", "In a wide-gap oxide of Ti, V, Nb, Ta, Mo or W, the gap in r²SCAN is typically 0 to 15% below the measured edge of absorption, by our tests."], "caution": "Some of these results are doubtful; see the notes after them.", "structure": {"origin_choice": 2, "cell": {"a": 6.447, "c": 3.998}, "sites": [["Ta", "2c", 0.25, 0.25, 0.2677], ["P", "2a", 0.25, 0.75, 0], ["O", "2c", 0.25, 0.25, 0.7206], ["O", "8g", 0.0557, 0.738, 0.7821]], "relaxed_in": "r²SCAN", "starting_structure": "a calculated one from the Materials Project"}, "values": {"net_doping_per_cm3": [1e+18, 1e+19, 1e+20, 1e+21], "seebeck_coefficient_microvolt_per_K": {"300 K": [-650, -452, -265, -126], "600 K": [-771, -573, -377, -194], "900 K": [-827, -629, -432, -240]}, "seebeck_coefficient_with_scattering_by_density_of_states_microvolt_per_K": {"300 K": [-563, -366, -178, -64], "600 K": [-683, -486, -291, -127], "900 K": [-754, -556, -360, -178]}, "seebeck_coefficient_by_axis_microvolt_per_K": {"a": {"300 K": [-654, -457, -266, -120], "600 K": [-769, -570, -374, -192], "900 K": [-824, -626, -428, -236]}, "c": {"300 K": [-646, -449, -264, -131], "600 K": [-774, -576, -380, -197], "900 K": [-830, -632, -435, -243]}}, "conductivity_over_relaxation_time_1e18_per_ohm_m_s": {"300 K": [0.014, 0.14, 1.3, 12], "600 K": [0.012, 0.12, 1.2, 11], "900 K": [0.011, 0.11, 1.1, 10]}, "conductivity_over_relaxation_time_by_axis_1e18_per_ohm_m_s": {"a": {"300 K": [0.0097, 0.097, 0.95, 8.6], "600 K": [0.0084, 0.084, 0.83, 7.8], "900 K": [0.0073, 0.073, 0.73, 7.0]}, "c": {"300 K": [0.022, 0.22, 2.1, 19], "600 K": [0.019, 0.19, 1.9, 18], "900 K": [0.017, 0.17, 1.7, 16]}}, "fermi_level_above_the_conduction_band_bottom_eV": {"300 K": [-0.13, -0.07, 0.0, 0.09], "600 K": [-0.32, -0.2, -0.08, 0.06], "900 K": [-0.55, -0.37, -0.19, 0.01]}, "conductivity_mass_in_electron_masses": {"300 K": [2.1, 2.1, 2.1, 2.3], "600 K": [2.4, 2.4, 2.4, 2.5], "900 K": [2.7, 2.7, 2.7, 2.8]}, "seebeck_mass_in_electron_masses": {"300 K": [3.4, 3.4, 3.6, 4.8], "600 K": [4.3, 4.3, 4.4, 4.6], "900 K": [4.4, 4.4, 4.4, 4.5]}, "highest_power_factor_over_relaxation_time_1e10_W_per_m_K2_s": {"300 K": 19, "600 K": 43, "900 K": 58}, "doping_at_that_power_factor_per_cm3": {"300 K": 1e+21, "600 K": 1e+21, "900 K": 1e+21}, "seebeck_coefficient_at_that_power_factor_microvolt_per_K": {"300 K": -126, "600 K": -194, "900 K": -240}, "gap_of_these_bands_eV": 4.32}, "ground_state": {"method": "r²SCAN", "program": "dft", "energy_above_hull_meV_per_atom": 20, "magnetic_order": "none"}, "notes_on_the_results": {"notes": ["The bands have a gap of 4.32 eV, against a gap of 4.42 eV without spin–orbit coupling.", "Within 0.3 eV of their bottom, the conduction bands have minima at M (one valley, shared by 2 bands) and at a point near k = (0.42, 0.48, 0) (one valley, 0.09 eV higher). Here k is in the reciprocal axes of the conventional cell. Valleys with a barrier of under 15 meV between them count as one.", "The highest power factor is sought among the dopings of 10¹⁷ to 10²¹ per cm³ that give the coefficient the carriers' own sign, and leave the Fermi level within 0.5 eV of the gap. At 300, 600 and 900 K it is still rising at one of those limits.", "The remaining notes are on the crystal's structure and ground state.", "The crystal lies 20 meV per atom above another structure of this formula, one from the Materials Project in space group Pnma."]}, "run_times": {"this_property": ["r²SCAN+SOC single point with band energies, 3 runs (14 atoms, 54 k-points): from 9 s (bands at 27 k-points) to 25 s (bands at 171 k-points) on 16 vCPUs (AMD EPYC), summing to 45 s.", "BoltzTraP2, band interpolation and Boltzmann transport (14 atoms, 16 bands, 197 irreducible k-points): 7 s on 4 vCPUs (AMD EPYC).", "BoltzTraP2, band interpolation and search for valleys (14 atoms, 16 bands, 197 irreducible k-points): 3 s on 4 vCPUs (AMD EPYC).", "Together these used 13 vCPU-minutes."]}}